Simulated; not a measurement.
{"formula": "Tl2CuCo3F12", "space_group": "P1", "property": "band gap", "method": {"name": "HSE06, without phonons or spin–orbit coupling, but for the values that name the coupling", "program": "dft", "known_error": "In our tests on 44 magnetic insulators of 3d metals, HSE06 missed the measured gap, mostly an edge of absorption, by 0.7 eV on average, and was usually too wide."}, "notes": ["Whether the gap is direct is judged in the zone of the magnetic cell, which is twice as large as the crystal's primitive cell and folds its bands.", "That is with the moments along c, and is only an estimate, since a magnet's band edges may be other states in the two methods.", "The remaining notes are on the crystal's structure and ground state.", "r²SCAN+U can choose the wrong magnetic order, or give one to a crystal that really has none.", "With a U, an order of the d orbitals can distort a crystal far more than it really does."], "caution": "The crystal's structure or ground state is in some doubt; see the notes after the results.", "values": {"band_gap_eV": 1.85, "gap_type": "direct", "least_direct_gap_eV": 1.85, "band_gap_with_spin_orbit_eV": 1.84, "sizes_of_the_largest_moments_within_atomic_spheres_μB": {"Co": 3.17, "Cu": 0.82, "F": 0.15}}, "structure": {"cell": {"a": 7.175, "b": 7.193, "c": 7.346, "alpha": 91.12, "beta": 118.41, "gamma": 119.23}, "sites": [["Tl", "1a", 0, 0, 0], ["Tl", "1a", 0.4967, 0.7329, 0.2544], ["Cu", "1a", 0.341, 0.487, 0.6644], ["Co", "1a", 0.3446, 0.9933, 0.6651], ["Co", "1a", 0.843, 0.4829, 0.6604], ["Co", "1a", 0.846, 0.4887, 0.1664], ["F", "1a", 0.0808, 0.4175, 0.3095], ["F", "1a", 0.0943, 0.824, 0.7221], ["F", "1a", 0.114, 0.4264, 0.7498], ["F", "1a", 0.1145, 0.8078, 0.3582], ["F", "1a", 0.2132, 0.1764, 0.5849], ["F", "1a", 0.4737, 0.8039, 0.742], ["F", "1a", 0.5815, 0.1791, 0.9715], ["F", "1a", 0.5941, 0.57, 0.6008], ["F", "1a", 0.5966, 0.1564, 0.6103], ["F", "1a", 0.6399, 0.5921, 0.0176], ["F", "1a", 0.7062, 0.4248, 0.3427], ["F", "1a", 0.9851, 0.5815, 0.9834]], "relaxed_in": "r²SCAN+U (U = 2.3 eV on Co)", "starting_structure": "a calculated one from the Alexandria database"}, "ground_state": {"method": "r²SCAN+U", "program": "dft", "energy_above_hull_meV_per_atom": 51, "band_gap_eV": 0.75, "band_gap_with_spin_orbit_eV": 0.75, "magnetic_order": "antiferromagnetic", "kind_of_order_is_decided_in_this_method": false}, "notes_on_the_results": {"notes": ["The gap with spin–orbit coupling is HSE06's, less the 0.01 eV that the coupling takes from the gap in r²SCAN+U on this structure.", "The remaining notes are on the crystal's structure and ground state.", "The crystal's relaxation began in space group R-3m with 18 atoms in the primitive cell, and didn't keep that symmetry.", "The magnetic order is undecided, since the order that was lowest in rougher runs has no final run on this structure.", "The pattern of the opposed spins is in doubt, since the order that was lowest in rougher runs seems to lack a change of structure by which the ground state gained."]}, "run_times": {"this_property": ["HSE06 single point with band energies (36 atoms, 18 k-points, bands at 6 k-points, spin-polarised): 3.8 min on 32 vCPUs (Intel Xeon)."]}}